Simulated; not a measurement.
{"formula": "BeO", "space_group": "P6_3mc", "property": "the electronic and static permittivities, Born charges and optical vibrations at Γ", "method": {"name": "the dielectric response, starting from the crystal as relaxed in BLYP", "program": "our DFT code", "run_in": "BLYP", "as_run": ["Our DFT code calculated the response to a field and the vibrations at Γ by perturbation theory in BLYP, for the relaxed crystal."], "by_quantity": ["birefringence: BLYP, of the electrons alone, at long wavelengths; in size", "refractive index: BLYP, of the electrons alone, at long wavelengths"], "in_general": "Perturbation theory gives the electronic permittivity and, except in most magnets, the Born charges. Where it can't take the ground state's functional, another stands in. Harmonic vibrations give the ions' part. Against measurements, r²SCAN's electronic permittivity was typically 5% off (HSE06's 2%), at worst 31% high or 66% low, and the top frequency 3%. Across 120 crystals, r²SCAN's static permittivity was typically 4% off below 20, and 21% above. Our DFT code gives the electrons' response and force constants. A repeat uses VASP. Our own scripts take slopes where runs give only forces or Berry phases, impose symmetry and sum rules, find the modes, and apply Gonze and Lee's formulas."}, "notes": ["Our DFT code calculated the response to a field and the vibrations at Γ by perturbation theory in BLYP, for the relaxed crystal."], "values": {"electronic_permittivity": 3.02, "static_permittivity": 7.5, "refractive_index": 1.737, "birefringence": 0.017, "lowest_optical_vibration_at_Γ_in_cm⁻¹": 337, "highest_vibration_at_Γ_without_the_longitudinal_shift_in_cm⁻¹": 864, "highest_vibration_at_Γ_with_the_longitudinal_shift_in_cm⁻¹": 1061}, "structure": {"cell": {"a": 2.725, "c": 4.429}, "sites": [["Be", "2b", "1/3", "2/3", 0], ["O", "2b", "1/3", "2/3", 0.3778]], "relaxed_in": "BLYP", "starting_structure": "a measured one from the Crystallography Open Database"}, "notes_on_the_results": {"notes": ["Electronic permittivity ε∞, with the ions held: 3.00 in the plane of a and b and 3.06 along c, with a mean of 3.02. Well below the gap and above the vibrations, the mean gives a refractive index of 1.737, and the birefringence is 0.017, with the higher index for a field along c.", "Born charges in e, as means over directions: Be +1.83, O −1.83. For a shift and a field along c they are +1.87 and −1.87.", "Static permittivity, with the ions free and the cell held: 7.17 in the plane of a and b and 8.11 along c, with a mean of 7.48. Of the 4.46 that the ions add to the mean, 2.78 comes from the vibration at 686 cm⁻¹ (kinetic energy 64% Be and 36% O) and 1.68 from that at 643 cm⁻¹ (64% Be and 36% O). The polar vibrations' mean frequency, weighted by what each adds and taken over inverse squares, is 669 cm⁻¹.", "Optical vibrations at Γ, without the longitudinal shift, in cm⁻¹: 337 (×2), 641 (×2), 643*, 686* (×2), 687, 864. Those marked * are infrared-active. The lowest one's kinetic energy is 68% O and 32% Be, and the highest one's 90% Be and 10% O. With the field that a long polar wave brings, the highest frequency in any direction is 1061 cm⁻¹, and that vibration's kinetic energy is 64% Be and 36% O."]}, "run_times": {"this_calculation": ["Our DFT code, BLYP DFPT Γ-point phonons, permittivity and Born charges with their ground state (4 atoms, 405 k-points): 6 s on 4 vCPUs (Intel Xeon)."]}}